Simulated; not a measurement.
{"formula": "K2NpSnCl8", "space_group": "P2/m", "property": "band gap", "method": {"name": "HSE06, without phonons or spin–orbit coupling", "program": "dft", "known_error": "We have no test on such magnets, and in our tests on four magnetic dioxides of actinides HSE06 missed the measured gap by 0.3 eV on average."}, "notes": ["The least direct gap is taken within one spin.", "HSE06 with spin–orbit coupling isn't set up here for magnets.", "Spin–orbit coupling, which is left out, splits a partly filled f shell, and may change this gap markedly.", "Coordinates of k are in the reciprocal axes of the conventional cell.", "The remaining notes are on the crystal's structure and ground state.", "A partly filled 5f shell has several states in r²SCAN, and a calculation can end in one that is up to 0.1 eV per atom above the lowest, with another gap and another ranking of the magnetic orders.", "The ground state's moments on neptunium are the spins alone, without the orbital moments that spin–orbit coupling brings. The real moments on neptunium, and their order, may be quite different, or they may vanish.", "r²SCAN puts the filled 5f levels of neptunium too high and the empty ones too low, so the real gap may be much wider than r²SCAN's, as it was by 1.5 to 2 eV in our tests of three dioxides.", "r²SCAN+rVV10 can choose the wrong magnetic order, or give one to a crystal that really has none."], "caution": "The crystal's structure or ground state is in some doubt; see the notes after the results.", "values": {"band_gap_eV": 1.92, "gap_type": "indirect", "valence_top_at": "zone-boundary point k = (0.5, 0.5, 0)", "conduction_bottom_at": "zone-boundary point k = (0, 0, 0.5)", "least_direct_gap_eV": 1.96, "least_direct_gap_at": "zone-boundary point k = (0.5, 0.5, 0)", "band_gap_with_spin_orbit_eV": null}, "structure": {"cell": {"a": 6.181, "b": 8.649, "c": 7.212, "beta": 90.63}, "sites": [["K", "2i", 0, 0.2535, 0], ["Np", "1g", 0.5, 0, 0.5], ["Sn", "1h", 0.5, 0.5, 0.5], ["Cl", "2m", 0.2778, 0, 0.1927], ["Cl", "2n", 0.2587, 0.5, 0.1888], ["Cl", "4o", 0.2608, 0.2258, 0.6293]], "relaxed_in": "r²SCAN+rVV10", "starting_structure": "a calculated one from the Alexandria database"}, "ground_state": {"method": "r²SCAN+rVV10", "program": "dft", "energy_above_hull_meV_per_atom": null, "band_gap_eV": 0.94, "magnetic_order": "ferromagnetic", "kind_of_order_is_decided_in_this_method": false}, "notes_on_the_results": {"notes": ["Both edges belong to the majority spin.", "HSE06 was started in more than one way, since it can stay in whichever state of an open shell it begins with.", "The run that is given began from a filling of the orbitals that a search in PBEsol+U had found, with a U on the d or f orbitals in its semilocal first stage alone.", "It ends 12 meV per atom below the state that HSE06 reaches from r²SCAN+rVV10's moments alone, on the same structure.", "The remaining notes are on the crystal's structure and ground state.", "The magnetic order is undecided, since the lowest states are too close to rank with confidence.", "The f electrons can settle in several states here, and a plain start needn't reach the lowest. So after a first relaxation and search of the magnetic orders, the DFT code searched for it, on coarse settings and with no symmetry imposed. The r²SCAN+rVV10 structure and order were then found again, starting from that search's orbitals. A lower state may still exist, as in a larger cell. The crystal isn't compared with competing phases, since their orbitals weren't searched in that way. The ground state wasn't run with spin–orbit coupling, since such a run can't be started from chosen orbitals here."]}, "run_times": {"this_property": ["HSE06 single point with band energies, 3 runs (12 atoms, 24 k-points, bands at 7 k-points, spin-polarised): 6.6 to 7.8 min each on 16 vCPUs (Intel Xeon), summing to 21 min.", "PBEsol+U single point (12 atoms, 8 k-points, spin-polarised): 65 s on 4 vCPUs (Intel Xeon).", "PBEsol+U single point (12 atoms, 8 k-points, spin-polarised): 4 s on 16 vCPUs (Intel Xeon).", "PBEsol+U search for the lowest filling of the orbitals (12 atoms, 8 k-points, spin-polarised, light settings): 4.1 min on 4 vCPUs (Intel Xeon).", "Together these used 6.0 vCPU-hours."]}}